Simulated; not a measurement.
{"formula": "NaEuTiNbO6F", "space_group": "Imma", "property": "Mössbauer parameters", "of": {"nucleus": "151Eu"}, "method": {"name": "r²SCAN", "program": "dft", "known_error": "In our tests its isomer shifts missed 26 measured ones by 1.3 mm/s on average, of a range of 14."}, "notes": ["The parameters are for atoms at rest. Velocities are for the γ ray of 21.54 keV. The coupling is eQVzz, for the ground level's tabulated quadrupole moment Q of +903 mb (Stone, IAEA, INDC(NDS)-0833, 2021).", "The isomer shift is against EuF₃, from the density at the nucleus by a straight line that is fitted to the measured shifts of 26 sites. It spreads the shifts of Eu(II) about half as widely again as they are measured. For Eu(III) it has held only in oxides and a fluoride. Beside Cl and Br, r²SCAN left that ion partly divalent, and its shift 4 mm/s too low. We haven't compared this nucleus's calculated couplings with measured ones.", "Spin–orbit coupling is left out, which can move the gradients at and beside Eu. In our tests it moved some heavy elements' by next to nothing, and Bi's in Bi₂Se₃ by over half.", "The gradients are those of the magnetic state, whose order, uneven filling of the orbitals or slight distortion can give a site a gradient or an asymmetry that the structure's symmetry forbids.", "The remaining notes are on the crystal's structure and ground state.", "r²SCAN puts Eu's filled 4f levels too high, which narrows the gap of a compound of divalent Eu or closes it, and its volume can be 5% too small. It also binds trivalent Eu too weakly, by about 0.6 eV for each Eu atom beyond its usual error, in our test against measurement.", "Beside the open 4f shell of trivalent Ce, Eu or Yb, the gap in r²SCAN usually opens at the 4f levels, and was 4 to 8 times too narrow in our tests on five oxides.", "r²SCAN can choose the wrong magnetic order, or give one to a crystal that really has none."], "caution": "The crystal's structure or ground state is in some doubt; see the notes after the results.", "values": {"sites": {"Eu": {"isomer_shift_mm_per_s": -0.9, "quadrupole_coupling_mm_per_s": null}}}, "structure": {"cell": {"a": 7.116, "b": 7.458, "c": 10.211}, "sites": [["Na", "4c", 0.25, 0.25, 0.25], ["Eu", "4a", 0, 0, 0], ["Ti", "4d", 0.25, 0.25, 0.75], ["Nb", "4b", 0, 0, 0.5], ["O", "4e", 0, 0.25, 0.4336], ["O", "4e", 0, 0.25, 0.8284], ["O", "16j", 0.2058, 0.0585, 0.6226], ["F", "4e", 0, 0.25, 0.1272]], "relaxed_in": "r²SCAN", "starting_structure": "a calculated one from the Materials Project"}, "ground_state": {"method": "r²SCAN", "program": "dft", "energy_above_hull_meV_per_atom": 22, "magnetic_order": "ferromagnetic", "kind_of_order_is_decided_in_this_method": false}, "notes_on_the_results": {"notes": ["At Eu the calculation gives a quadrupole coupling eQVzz of −15.48 mm/s, from Vzz = −12.3 towards a neighbouring F and η = 0.33, with Vzz in 10²¹ V/m².", "No quadrupole coupling is given as a value, since the f shell isn't half full, and this calculation can't be relied on for which of its orbitals are filled.", "No hyperfine field is given, since in our tests at Eu and Gd its contact part was 3 to 8 times the whole measured field.", "The remaining notes are on the crystal's structure and ground state.", "Its Eu has a moment of about 6 μB, which marks it as trivalent, or nearly so. The real trivalent ion has no moment in its ground state, since its orbital moment, which is left out here, cancels its spin. r²SCAN also puts its one empty majority-spin 4f level at or just above the Fermi level, which closes any real gap or makes it far too narrow.", "The magnetic order is undecided, since the lowest states are too close to rank with confidence.", "The gap depends on the order: in r²SCAN and on the same k-points, another state, with opposed spins and no net moment, has a gap that is 0.08 eV wider."]}, "run_times": {"this_property": ["r²SCAN single point with electric field gradients (22 atoms, 192 k-points, spin-polarised): 76 s on 16 vCPUs (Intel Xeon)."]}}